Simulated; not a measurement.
{"formula": "Gd2W4O15", "space_group": "P2_1/c", "property": "orbital make-up of the electronic states", "method": {"name": "r²SCAN, with Löwdin's projections of the states", "program": "our DFT code", "known_error": "In our tests on 61 crystals, our DFT code and VASP agreed within 0.05 eV on a centre and 1 point on a share nine times in ten, but another choice of orbitals often changes a share by 10 to 60% of itself, and typically moves a centre by 0.1 eV, or by 0.3 for an early metal's d and 0.7 for a metal's p."}, "notes": ["Our DFT code projects the states on free atoms' orbitals, made orthogonal by Löwdin's method, and our own script averages over energy, so counts and shares are approximate.", "A shell's centre is the mean energy of the middle 80% of its filled states, over all its element's atoms, and its marks are the means around their 10% and 90% points. Its count includes its share of the bonds, so a formally empty shell has one too.", "What a shell has below the lowest energy that is counted, as in the 2s bands of N, O and F, is left out, so its count can be short.", "r²SCAN puts Gd's filled 4f states about 3 eV too high, and its empty ones too low.", "Energies are from the valence-band top, and states are counted down to −12 eV. A shell may have gaps between its marks, so its centre is a mean and needn't be a level. Weight in a distant band can pull a mark far out, and the centre too.", "The shares of the highest filled and the lowest empty state are means over any states that are degenerate with them. Those within 0.3 eV can differ, since a flatter band nearby can outweigh that state.", "The rest of the states lies in shells that aren't named, such as most elements' outer s, or in no orbital, as between the atoms. Most metals' empty p shells aren't projected on, so their neighbours' counts and shares take in part of that weight.", "The d shell of Gd is wide enough to take in part of the neighbours' states, so its weight in the filled states can be too high.", "These states are calculated without spin–orbit coupling, which would split Gd 4f and W 5d.", "The remaining notes are on the crystal's structure and ground state.", "In a wide-gap oxide of Ti, V, Nb, Ta, Mo or W, the gap in r²SCAN is typically 0 to 15% below the measured edge of absorption, by our tests.", "r²SCAN can choose the wrong magnetic order, or give one to a crystal that really has none."], "caution": "The crystal's structure or ground state is in some doubt; see the notes after the results.", "values": {"filled_shells": {"Gd 5d": {"electrons_per_atom": 1.1, "centre_eV": -2.71, "lower_mark_eV": -4.2, "upper_mark_eV": -0.9}, "Gd 4f": {"electrons_per_atom": 7.0, "centre_eV": -1.8, "lower_mark_eV": -2.3, "upper_mark_eV": -1.2}, "W 5d": {"electrons_per_atom": 3.1, "centre_eV": -3.47, "lower_mark_eV": -4.6, "upper_mark_eV": -2.3}, "O 2p": {"electrons_per_atom": 4.8, "centre_eV": -1.91, "lower_mark_eV": -4.0, "upper_mark_eV": -0.3}}, "shares_within_0.3_eV_of_the_valence_band_top_percent": {"O 2p": 96, "Gd 4f": 1, "W 5d": 1, "the rest": 2}, "shares_within_0.3_eV_of_the_conduction_band_bottom_percent": {"W 5d": 58, "O 2p": 27, "Gd 5d": 6, "Gd 4f": 5, "the rest": 5}, "shares_of_the_highest_filled_state_percent": {"O 2p": 97, "Gd 5d": 1, "the rest": 1}, "shares_of_the_lowest_empty_state_percent": {"W 5d": 60, "O 2p": 24, "Gd 5d": 11, "Gd 4f": 1, "the rest": 3}}, "structure": {"cell": {"a": 6.79, "b": 9.753, "c": 10.765, "beta": 105.64}, "sites": [["Gd", "4e", 0.2893, 0.0239, 0.7234], ["W", "4e", 0.1137, 0.0971, 0.1534], ["W", "4e", 0.4172, 0.7456, 0.9887], ["O", "2a", 0, 0, 0], ["O", "4e", 0.0567, 0.03, 0.2919], ["O", "4e", 0.1104, 0.2227, 0.6469], ["O", "4e", 0.2463, 0.6336, 0.3862], ["O", "4e", 0.2833, 0.6546, 0.0824], ["O", "4e", 0.3749, 0.0584, 0.1783], ["O", "4e", 0.3789, 0.1664, 0.9031], ["O", "4e", 0.4837, 0.1296, 0.6049]], "relaxed_in": "r²SCAN", "starting_structure": "a calculated one from the Materials Project"}, "ground_state": {"method": "r²SCAN", "program": "our DFT code", "energy_above_hull_meV_per_atom": 24, "magnetic_order": "antiferromagnetic", "kind_of_order_is_decided_in_this_method": false}, "notes_on_the_results": {"notes": ["The remaining notes are on the crystal's structure and ground state.", "The magnetic order is undecided, since the lowest states are too close to rank with confidence."]}, "run_times": {"this_property": ["Our DFT code, r²SCAN single point with density of states (42 atoms, 36 k-points, 324-point k-mesh for the density of states, spin-polarised): 21 min on 16 vCPUs (AMD EPYC)."]}}